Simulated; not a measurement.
{"formula": "Tl2MoI6", "space_group": "R-3", "property": "band gap", "method": {"name": "HSE06, without phonons or spin–orbit coupling", "program": "dft", "known_error": "In our tests HSE06 and r²SCAN disagreed on which magnets are half-metals, as on Co₂MnSi and Co₂FeSi, and we have no test of one spin's gap against measurement."}, "notes": ["HSE06 exaggerates a metal's splitting of the spins, and can make a half-metal of one that really has no such gap, or no moments.", "The calculation keeps the crystal's symmetry, so it could miss a gap that needs orbitals or charges to order, or atoms to pair.", "Spin–orbit coupling, which is left out, can open a gap in a partly filled 4d or 5d shell.", "An atomic sphere holds only a third to three quarters of a 4d or 5d ion's spin.", "The remaining notes are on the crystal's structure and ground state.", "r²SCAN+U+rVV10 can choose the wrong magnetic order, or give one to a crystal that really has none."], "caution": "The crystal's structure or ground state is in some doubt; see the notes after the results.", "values": {"band_gap_eV": 0.0, "gap_of_one_spin_eV": 2.61, "sizes_of_the_largest_moments_within_atomic_spheres_μB": {"Mo": 2.16}}, "structure": {"cell": {"a": 7.876, "c": 19.097}, "sites": [["Tl", "6c", 0, 0, 0.2943], ["Mo", "3a", 0, 0, 0], ["I", "18f", -0.0686, 0.2507, 0.9142]], "relaxed_in": "r²SCAN+U+rVV10 (U = 2.7 eV on Mo)", "starting_structure": "a calculated one, made by putting other elements into a structure from the Materials Project or the Crystallography Open Database and relaxing it with the learned potential PET-OMat"}, "ground_state": {"method": "r²SCAN+U+rVV10", "program": "dft", "energy_above_hull_meV_per_atom": 51, "band_gap_eV": 0.0, "band_gap_with_spin_orbit_eV": 0.0, "magnetic_order": "ferromagnetic"}, "notes_on_the_results": {"notes": ["It is a half-metal in HSE06: the minority spin has a gap of 2.61 eV, with the Fermi level about 0.3 eV above the gap's lower edge.", "In r²SCAN+U+rVV10 it is a half-metal too.", "The remaining notes are on the crystal's structure and ground state.", "The crystal's relaxation moved far from the starting structure.", "The Mo ions lie on a symmetry axis and, by a rough count from the net moment, may have their d level partly filled. Uniform strains that split it led to no clearly lower state, but no run started from a Jahn–Teller distortion that alternates from ion to ion. So r²SCAN+U+rVV10 could have missed a gap that needs such a distortion, or an order of the orbitals or charges.", "The crystal comes out as a metal with its U, which suits insulators: a U favours moments, and an order of charges or orbitals that would open a gap can be missed."]}, "run_times": {"this_property": ["HSE06 single point with band energies (9 atoms, 50 k-points, bands at 7 k-points, spin-polarised): 77 s on 16 vCPUs (Intel Xeon).", "HSE06 single point with band energies (9 atoms, 50 k-points, bands at 7 k-points, spin-polarised): 1.9 min on 32 vCPUs (Intel Xeon).", "PBEsol+U single point, 6 runs (9 atoms, 2×2×2 k-mesh, spin-polarised): 9 to 17 s each on 4 vCPUs (Intel Xeon), summing to 88 s.", "PBEsol+U search for the lowest filling of the orbitals (9 atoms, 2×2×2 k-mesh, spin-polarised, light settings): 11 s on 4 vCPUs (Intel Xeon).", "Together these used 86 vCPU-minutes."]}}